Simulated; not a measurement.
{"formula": "Sr2TbRuO6", "space_group": "P2_1/c", "property": "magnetic ground state among collinear orders", "method": {"name": "r²SCAN", "program": "our DFT code", "known_error": "On insulators without a U in our tests, it told rightly whether a magnet has a net moment or is an antiferromagnet in 124 of 135, missed measured ordered moments by 0.4 μB on average, and gave an order to 9 of 22 that really have none. Its competing phases and elements may have used one too. Put on one zero, their energies agreed within 0.13 meV per atom in nine of ten, but about one magnetic run in fifty ended in another state."}, "notes": ["The moments are spins alone, and a site's is that within a sphere whose radius is about 0.4 of its atom's shortest bond. That holds only a third to three quarters of a 4d or 5d ion's spin.", "A label such as O1 counts that element's sites, in the structure's order.", "Tb is calculated as trivalent, with its 4f electrons held in the core, so their moment and levels are left out. Its PAW file is pslibrary's, regenerated with an added f projector that was set by agreement with VASP.", "Tb's filled 4f level can really lie above the anions' bands, and narrow the gap greatly."], "caution": "Some of these results are doubtful; see the notes after them.", "values": {"magnetic_order_without_4f_moments": "antiferromagnetic", "kind_of_order_is_decided_in_this_method": true, "net_moment_without_4f_moments_μB_per_formula_unit": 0.0, "site_moments_without_4f_moments_μB": {"Ru": [1.6, -1.6], "O1": [0.1, -0.1], "O2": [0.11, -0.11], "O3": [0.1, -0.1]}, "list_of_orders": [{"order": "the ground state's order (spins opposed in 2/3 of the Ru–Ru pairs at 5.78 Å, all at 5.81 Å and none at 5.83 Å)", "energy_meV_per_magnetic_atom": -35}, {"order": "spins opposed in 2/3 of the Ru–Ru pairs at 5.78 Å, half at 5.81 Å and all at 5.83 Å", "energy_meV_per_magnetic_atom": -35}, {"order": "spins opposed in 1/3 of the Ru–Ru pairs at 5.78 Å, half at 5.81 Å and all at 5.83 Å", "energy_meV_per_magnetic_atom": -30}, {"order": "spins opposed in all of the Ru–Ru pairs at 5.78 Å, none at 5.81 Å and none at 5.83 Å", "energy_meV_per_magnetic_atom": -28}, {"order": "parallel spins", "energy_meV_per_magnetic_atom": 0}]}, "structure": {"cell": {"a": 5.777, "b": 5.828, "c": 9.99, "beta": 124.94}, "sites": [["Sr", "4e", 0.259, 0.0357, 0.7507], ["Tb", "2a", 0, 0, 0], ["Ru", "2d", 0.5, 0, 0.5], ["O", "4e", 0.1931, 0.019, 0.2677], ["O", "4e", 0.2703, 0.698, 0.0386], ["O", "4e", 0.3459, 0.23, 0.0408]], "relaxed_in": "r²SCAN", "starting_structure": "a measured one from the Crystallography Open Database"}, "measured": ["The measured magnetic order of its Tb atoms is antiferromagnetic, in a type I pattern, at 10 K, by neutron diffraction, on a powder (Doi et al., Journal of Materials Chemistry, 2000). The calculation holds the 4f electrons of Tb in the core, and so leaves out their moments.", "A real order can be non-collinear, or repeat over a longer distance than any of the few arrangements that are calculated."], "ground_state": {"method": "r²SCAN", "program": "our DFT code", "energy_above_hull_meV_per_atom": 0}, "notes_on_the_results": {"notes": ["By their coarse meshes of k-points, the list's energies can be several meV off.", "With no atom moved, an order that alternates from cell to cell lies 0.6 meV per Ru lower than the order that the search found.", "Spins are opposed in 2/3 of the Ru–Ru pairs at 5.78 Å and in all at 5.81 Å. The spins form alternating (001) layers, 4.1 Å apart.", "This is the lowest state found from nine collinear starts. The list's distances and energies, per Ru, are from rougher runs with fewer k-points, on the structure relaxed from parallel spins. With the full k-points, and relaxed only where that promised a gain, this state lies 35 meV per Ru below parallel spins. Relaxing this order promised next to no gain, so its structure is the one to which the parallel start relaxed. The list leaves out further states, from −26 up.", "Without a U, the gap in r²SCAN of a compound with moments on an open d shell can be several times too narrow.", "The ground state leaves out spin–orbit coupling, which is strong on Ru, and can change or remove the moments, and with them the order and any gap."]}}